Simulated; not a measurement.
{"material": "YIr on AlGaN₂(000-1)", "family": "contacts to nitride semiconductors", "design": {"semiconductor": "AlGaN2", "face": "(000-1)", "contact": "YIr"}, "name": "YIr on AlGaN₂(000-1)", "semiconductor": "AlGaN2", "semiconductor_face": "(000-1)", "contact": "YIr", "contact_structure": "relaxed from COD 1523282", "contact_space_group": "Pm-3m", "spin": "none, so any magnetic order is left out", "terminating_element": null, "segregated_element": null, "method": "Periodic cells of alternating semiconductor and contact, each with two interfaces and its own orientation of the contact, which takes the strain. The learned potential PET-MAD chose each cell's endings and arrangement. Our DFT code then relaxed all but the semiconductor's middle in r²SCAN (PAW, 480 eV). A barrier joins r²SCAN's Fermi level to the bulk's HSE06 band edges through the electrostatic potential in that middle, with spin–orbit coupling in the valence edge. It is the named face's, and the interface energy is the mean of that face's and the opposite one's. The interface energy is against the bulk semiconductor and the strained contact, whose strain energy is the learned potential's, at the chemical potentials given, which are in the middle of any range that is left free, and against the pure element for any added atoms. That with no reservoir has each cell at the potentials that favour it least, of those that the two crystals allow with the difference between the two mixed elements held as given. A relaxation has settled once its forces are under 0.12 eV/Å and the next step promises under 0.03 eV, or once they are under 0.35 eV/Å and two steps have gained under 0.03 eV.", "check_against_measurements": {"summary": "This method failed its comparison with measurements on such contacts. Against published electron barriers of 13 contacts on GaN and AlN, it was 1.16 eV off (root mean square), though studies of n-type and p-type layers differ by more than that among themselves. Within one study, the difference between two contacts was 1.00 eV off, which is worse than the 0.42 eV of predicting none. AlGaN₂, BN, most compounds and interface energies are unchecked. That comparison came before the search was made to favour stoichiometric faces, and a rerun of most of its cases was still worse than predicting none. The calculated gaps of GaN and AlN are 3.15 and 5.61 eV, against a measured 3.43 (Liu et al., MRS Proceedings) and 6.02 (Physical Review B 82, 075208, 2010). So these values are this method's, and aren't known to be a real contact's.", "properties": {}}, "notes": ["across this face the ordered alloy is a stack of pure planes, and each face is tried with only three of its four endings, so which parent compound's layer the contact meets, and a surplus of up to a plane, needn't be a preference", "on this polar face the barrier is rough, as the potential's slope in the semiconductor's middle is followed in a straight line to the face", "every interface is clean and at 0 K; the search lets the outer 3 to 4 Å of each crystal mix, which for a reactive metal can take up most or all of the contact, as that may be only 11 Å thick", "the search is short and can miss the lowest arrangement, and the barriers have no image lowering or band bending", "the k-mesh is shifted to leave out the zone's centre, so states at a band's very edge aren't sampled; a negative barrier means that the Fermi level lies in the band, and its size is rough", "VASP supplied the band edges' small steps from the k-mesh to the true extrema, and the spin–orbit shift", "the two mixed elements' chemical potentials differ as the energies of formation of AlN and GaN do, or as nearly as the contact allows", "in choosing the cells, any more or less N than a stoichiometric face has was priced at whichever end of the semiconductor's range of chemical potentials favours it least", "AlGaN₂ is an ordered crystal, which stands for the alloy with equal parts", "the search could add or remove outer atoms, so the element that meets the contact needn't be the one that usually ends this face"], "caution": "Some of these results are doubtful; see the notes after them.", "electron_barrier_eV": 1.8, "hole_barrier_eV": 2.39, "hse06_band_gap_eV": 4.18, "interface_energy_J_per_m2": 1.23, "interface_energy_with_no_reservoir_J_per_m2": 1.86, "values_are": "means over the cells", "cells_without_a_result": 0, "barrier_standard_error_eV": 0.36, "barrier_standard_error_is": "from these cells' scatter", "chemical_potentials_against_the_elements_eV": {"Al": -2.6, "Ga": -0.65, "N": -0.65, "Y": -0.88, "Ir": -0.88}, "cells": [{"contact_face": "(111)", "contact_strains_percent": [-0.5, -0.5], "area_angstrom2": 60.0, "formula": "Al34Ga29Ir18N63Y22", "electron_barrier_eV": 2.16, "hole_barrier_eV": 2.02, "interface_energy_J_per_m2": 1.39, "rough_electron_barrier_at_the_opposite_face_eV": 0.34, "k_mesh": [4, 4, 1], "largest_force_eV_per_angstrom": 0.077, "relaxation_settled": true, "thickest_mixed_layer_angstrom": 2.2, "contact_atoms": 40, "contact_atoms_over_3.6_angstrom_from_the_semiconductors": 26, "structure_from_the_learned_potential": {"lattice_angstrom": [[6.291, 5.448, 0.0], [-7.864, 2.724, 0.0], [-0.805, 0.53, 37.546]], "species": ["Ir", "Ir", "Ir", "Y", "Y", "Y", "Ir", "Ir", "Ir", "Ga", "Y", "Y", "Y", "Al", "Al", "N", "N", "N", "N", "N", "N", "N", "Al", "Al", "Al", "Al", "Ga", "Ga", "N", "N", "Ga", "N", "N", "N", "N", "N", "Ga", "Ga", "Ga", "Ga", "Al", "Al", "Al", "Al", "Al", "Al", "Al", "N", "N", "N", "N", "N", "N", "N", "Ga", "Ga", "Ga", "Ga", "Ga", "Ga", "Ga", "N", "N", "N", "N", "N", "N", "N", "Al", "Al", "Al", "Al", "Al", "Al", "Al", "N", "N", "N", "N", "N", "N", "N", "Ga", "Ga", "Ga", "Ga", "Ga", "Ga", "Ga", "N", "N", "N", "N", "N", "N", "N", "Al", "Al", "Al", "Al", "Al", "Al", "Al", "N", "N", "N", "N", "N", "N", "N", "Ga", "Ga", "Ga", "Ga", "Ga", "Ga", "Ga", "N", "N", "N", "N", "N", "N", "N", "Al", "Al", "Al", "Al", "Al", "Al", "Al", "N", "N", "N", "N", "N", "N", "N", "Y", "Y", "Y", "Y", "Ir", "Ir", "Ir", "Y", "Y", "Y", "Ir", "Ir", "Ir", "Y", "Y", "Y", "Ir", "Ir", "Ir", "Y", "Y", "Y", "Ir", "Ir", "Ir", "Y", "Y", "Y"], "cartesian_positions_angstrom": [[3.679, 4.192, -15.707], [-0.944, 3.229, -15.482], [0.612, 7.856, -15.473], [1.071, 5.142, -14.382], [-3.505, 4.231, -14.634], [5.817, 5.897, -14.427], [3.207, 6.891, -13.638], [1.653, 2.523, -13.394], [-1.611, 6.233, -12.581], [3.818, 3.993, -13.272], [-1.054, 3.238, -12.614], [0.754, 8.064, -12.615], [3.13, 5.558, -11.028], [1.611, 2.661, -10.79], [-3.05, 5.462, -10.574], [-6.32, 3.595, -10.006], [0.014, 3.666, -10.026], [-3.103, 3.637, -9.864], [-1.634, 6.326, -9.647], [3.152, 3.463, -10.002], [1.394, 6.424, -9.902], [-1.415, 0.918, -9.868], [-4.716, 2.771, -9.652], [-0.178, 5.548, -10.554], [-7.876, 2.542, -10.528], [-1.522, 2.713, -9.641], [3.158, 3.598, -8.076], [1.558, 6.257, -7.926], [-4.744, 2.736, -7.477], [0.008, 5.439, -7.21], [-1.581, 0.76, -7.905], [-1.571, 8.177, -7.201], [-1.529, 2.714, -7.472], [3.123, 5.39, -7.296], [1.605, 2.737, -7.29], [-3.181, 5.517, -7.195], [-1.567, 6.356, -7.79], [-6.428, 3.696, -7.945], [-3.126, 3.76, -7.778], [0.126, 3.706, -7.941], [-4.728, 2.718, -5.417], [-3.163, 5.472, -5.321], [-1.552, 2.713, -5.413], [0.004, 5.439, -5.325], [0.007, 0.006, -5.322], [1.588, 2.728, -5.372], [3.14, 5.433, -5.375], [-6.271, 3.633, -4.841], [3.132, 3.64, -4.798], [-3.142, 3.615, -4.898], [-1.571, 6.356, -4.806], [-1.582, 0.915, -4.849], [-0.002, 3.613, -4.84], [1.577, 6.368, -4.848], [-6.291, 3.632, -2.846], [3.145, 3.632, -2.846], [-3.145, 3.632, -2.846], [-1.573, 6.356, -2.846], [-1.573, 0.908, -2.846], [0.0, 3.632, -2.846], [1.573, 6.356, -2.846], [-4.718, 2.724, -2.178], [-3.145, 5.448, -2.178], [-1.573, 2.724, -2.178], [0.0, 5.448, -2.178], [0.0, 0.0, -2.178], [1.573, 2.724, -2.178], [3.145, 5.448, -2.178], [-4.718, 2.724, -0.286], [-3.145, 5.448, -0.286], [-1.573, 2.724, -0.286], [0.0, 5.448, -0.286], [0.0, 0.0, -0.286], [1.573, 2.724, -0.286], [3.145, 5.448, -0.286], [-6.291, 3.632, 0.286], [3.145, 3.632, 0.286], [-3.145, 3.632, 0.286], [-1.573, 6.356, 0.286], [-1.573, 0.908, 0.286], [0.0, 3.632, 0.286], [1.573, 6.356, 0.286], [-6.291, 3.632, 2.252], [3.145, 3.632, 2.252], [-3.145, 3.632, 2.252], [-1.573, 6.356, 2.252], [-1.573, 0.908, 2.252], [0.0, 3.632, 2.252], [1.573, 6.356, 2.252], [-4.718, 2.724, 2.919], [-3.145, 5.448, 2.919], [-1.573, 2.724, 2.919], [0.0, 5.448, 2.919], [0.0, 0.0, 2.919], [1.573, 2.724, 2.919], [3.145, 5.448, 2.919], [-4.714, 2.726, 4.807], [-3.148, 5.443, 4.808], [-1.569, 2.727, 4.808], [-0.002, 5.447, 4.808], [0.006, 0.002, 4.81], [1.573, 2.724, 4.806], [3.144, 5.45, 4.813], [-6.281, 3.636, 5.397], [3.142, 3.626, 5.388], [-3.142, 3.628, 5.403], [-1.58, 6.353, 5.382], [-1.569, 0.912, 5.378], [0.004, 3.631, 5.4], [1.564, 6.361, 5.387], [-1.598, 6.351, 7.328], [3.132, 3.622, 7.339], [-1.559, 0.92, 7.325], [1.546, 6.375, 7.339], [-6.256, 3.639, 7.355], [0.008, 3.631, 7.358], [-3.136, 3.616, 7.366], [3.136, 5.457, 7.939], [-7.843, 2.725, 7.968], [-0.029, 5.453, 8.013], [-3.166, 5.44, 8.029], [-1.552, 2.721, 8.041], [1.571, 2.726, 8.069], [-4.702, 2.721, 8.068], [3.124, 5.51, 9.777], [-7.801, 2.763, 9.824], [-0.107, 5.502, 9.88], [-3.186, 5.384, 9.907], [-1.534, 2.679, 9.938], [1.584, 2.687, 9.968], [-4.662, 2.706, 9.994], [-1.559, 0.837, 10.449], [1.539, 6.299, 10.508], [-1.666, 6.408, 10.533], [3.134, 3.726, 10.574], [-6.263, 3.605, 10.563], [-3.07, 3.61, 10.584], [0.008, 3.688, 10.639], [4.766, 4.63, 12.058], [1.445, 4.716, 12.16], [-1.978, 3.816, 12.768], [-6.255, 3.091, 12.889], [-1.019, 1.129, 14.156], [-4.347, 4.719, 14.2], [0.022, 5.694, 14.227], [-3.833, 1.829, 14.97], [0.87, 2.98, 15.066], [-2.383, 6.584, 15.155], [-1.811, 3.787, 15.984], [-6.453, 2.896, 16.02], [2.905, 4.719, 16.144], [-1.232, 1.113, 17.032], [0.278, 5.636, 17.072], [-4.399, 4.661, 17.017], [-2.312, 6.533, 18.091], [0.832, 2.892, 18.042], [-3.88, 1.982, 17.994], [-1.788, 3.794, 19.008], [-6.495, 2.909, 19.013], [2.924, 4.709, 18.979], [-1.272, 1.044, 20.06], [0.293, 5.617, 20.077], [-4.387, 4.743, 20.026], [-2.269, 6.538, 21.022], [0.798, 2.882, 21.026], [-3.887, 1.991, 20.991]]}, "structure_relaxed_in_r2scan": {"lattice_angstrom": [[6.291, 5.448, 0.0], [-7.864, 2.724, 0.0], [-0.697, 0.56, 37.62]], "species": ["Ir", "Ir", "Ir", "Y", "Y", "Y", "Ir", "Ir", "Ir", "Ga", "Y", "Y", "Y", "Al", "Al", "N", "N", "N", "N", "N", "N", "N", "Al", "Al", "Al", "Al", "Ga", "Ga", "N", "N", "Ga", "N", "N", "N", "N", "N", "Ga", "Ga", "Ga", "Ga", "Al", "Al", "Al", "Al", "Al", "Al", "Al", "N", "N", "N", "N", "N", "N", "N", "Ga", "Ga", "Ga", "Ga", "Ga", "Ga", "Ga", "N", "N", "N", "N", "N", "N", "N", "Al", "Al", "Al", "Al", "Al", "Al", "Al", "N", "N", "N", "N", "N", "N", "N", "Ga", "Ga", "Ga", "Ga", "Ga", "Ga", "Ga", "N", "N", "N", "N", "N", "N", "N", "Al", "Al", "Al", "Al", "Al", "Al", "Al", "N", "N", "N", "N", "N", "N", "N", "Ga", "Ga", "Ga", "Ga", "Ga", "Ga", "Ga", "N", "N", "N", "N", "N", "N", "N", "Al", "Al", "Al", "Al", "Al", "Al", "Al", "N", "N", "N", "N", "N", "N", "N", "Y", "Y", "Y", "Y", "Ir", "Ir", "Ir", "Y", "Y", "Y", "Ir", "Ir", "Ir", "Y", "Y", "Y", "Ir", "Ir", "Ir", "Y", "Y", "Y", "Ir", "Ir", "Ir", "Y", "Y", "Y"], "cartesian_positions_angstrom": [[3.58, 4.224, -15.751], [-1.052, 3.293, -15.573], [0.475, 7.88, -15.623], [1.015, 5.197, -14.478], [-3.627, 4.219, -14.736], [5.646, 5.977, -14.524], [3.1, 7.02, -13.658], [1.624, 2.629, -13.372], [-1.71, 6.28, -12.596], [3.804, 3.937, -13.323], [-1.104, 3.343, -12.734], [0.55, 8.087, -12.833], [3.11, 5.563, -11.098], [1.586, 2.684, -10.812], [-3.054, 5.504, -10.573], [-6.331, 3.612, -10.022], [0.01, 3.682, -10.021], [-3.101, 3.665, -9.826], [-1.634, 6.349, -9.631], [3.133, 3.474, -10.0], [1.399, 6.42, -9.896], [-1.451, 0.914, -9.866], [-4.694, 2.778, -9.985], [-0.204, 5.575, -10.591], [-7.905, 2.547, -10.561], [-1.528, 2.713, -9.733], [3.149, 3.609, -8.083], [1.555, 6.315, -7.953], [-4.745, 2.733, -7.343], [0.022, 5.437, -7.209], [-1.572, 0.776, -7.925], [-1.558, 8.187, -7.204], [-1.544, 2.721, -7.43], [3.12, 5.411, -7.294], [1.592, 2.722, -7.3], [-3.189, 5.498, -7.19], [-1.57, 6.35, -7.792], [-6.369, 3.66, -7.986], [-3.167, 3.734, -7.822], [0.112, 3.703, -7.97], [-4.73, 2.722, -5.405], [-3.166, 5.465, -5.332], [-1.559, 2.719, -5.432], [0.01, 5.439, -5.34], [0.008, 0.012, -5.339], [1.582, 2.725, -5.396], [3.136, 5.436, -5.392], [-6.278, 3.64, -4.809], [3.129, 3.639, -4.79], [-3.139, 3.62, -4.847], [-1.57, 6.357, -4.795], [-1.582, 0.916, -4.831], [-0.003, 3.615, -4.823], [1.578, 6.364, -4.814], [-6.291, 3.632, -2.846], [3.145, 3.632, -2.846], [-3.145, 3.632, -2.846], [-1.573, 6.356, -2.846], [-1.573, 0.908, -2.846], [0.0, 3.632, -2.846], [1.573, 6.356, -2.846], [-4.718, 2.724, -2.178], [-3.145, 5.448, -2.178], [-1.573, 2.724, -2.178], [0.0, 5.448, -2.178], [0.0, 0.0, -2.178], [1.573, 2.724, -2.178], [3.145, 5.448, -2.178], [-4.718, 2.724, -0.286], [-3.145, 5.448, -0.286], [-1.573, 2.724, -0.286], [0.0, 5.448, -0.286], [0.0, 0.0, -0.286], [1.573, 2.724, -0.286], [3.145, 5.448, -0.286], [-6.291, 3.632, 0.286], [3.145, 3.632, 0.286], [-3.145, 3.632, 0.286], [-1.573, 6.356, 0.286], [-1.573, 0.908, 0.286], [0.0, 3.632, 0.286], [1.573, 6.356, 0.286], [-6.291, 3.632, 2.252], [3.145, 3.632, 2.252], [-3.145, 3.632, 2.252], [-1.573, 6.356, 2.252], [-1.573, 0.908, 2.252], [0.0, 3.632, 2.252], [1.573, 6.356, 2.252], [-4.718, 2.724, 2.919], [-3.145, 5.448, 2.919], [-1.573, 2.724, 2.919], [0.0, 5.448, 2.919], [0.0, 0.0, 2.919], [1.573, 2.724, 2.919], [3.145, 5.448, 2.919], [-4.714, 2.725, 4.818], [-3.15, 5.441, 4.818], [-1.568, 2.726, 4.82], [-0.004, 5.447, 4.819], [0.005, 0.001, 4.822], [1.573, 2.722, 4.816], [3.143, 5.449, 4.824], [-6.28, 3.635, 5.386], [3.141, 3.627, 5.379], [-3.141, 3.626, 5.394], [-1.581, 6.351, 5.373], [-1.57, 0.911, 5.369], [0.006, 3.631, 5.39], [1.563, 6.36, 5.378], [-1.597, 6.348, 7.336], [3.13, 3.62, 7.346], [-1.559, 0.918, 7.334], [1.546, 6.373, 7.349], [-6.253, 3.637, 7.362], [0.008, 3.627, 7.367], [-3.135, 3.612, 7.376], [3.136, 5.453, 7.922], [-7.842, 2.724, 7.943], [-0.028, 5.45, 7.995], [-3.168, 5.438, 8.006], [-1.551, 2.717, 8.024], [1.573, 2.723, 8.053], [-4.701, 2.718, 8.053], [3.126, 5.504, 9.78], [-7.807, 2.757, 9.816], [-0.101, 5.497, 9.884], [-3.181, 5.382, 9.903], [-1.533, 2.679, 9.945], [1.579, 2.687, 9.975], [-4.664, 2.701, 10.009], [-1.558, 0.835, 10.411], [1.541, 6.297, 10.478], [-1.662, 6.408, 10.492], [3.133, 3.722, 10.552], [-6.268, 3.602, 10.533], [-3.069, 3.61, 10.547], [0.01, 3.686, 10.602], [4.778, 4.612, 12.071], [1.449, 4.713, 12.178], [-1.986, 3.787, 12.806], [-6.287, 3.139, 12.895], [-1.062, 1.125, 14.148], [-4.378, 4.774, 14.154], [0.005, 5.695, 14.202], [-3.876, 1.895, 14.973], [0.83, 3.005, 15.069], [-2.397, 6.611, 15.153], [-1.846, 3.822, 16.003], [-6.477, 2.948, 16.021], [2.884, 4.764, 16.1], [-1.266, 1.154, 17.025], [0.26, 5.676, 17.059], [-4.43, 4.723, 17.003], [-2.339, 6.578, 18.097], [0.804, 2.946, 18.05], [-3.907, 2.039, 17.99], [-1.811, 3.864, 19.017], [-6.535, 2.962, 19.006], [2.903, 4.771, 18.974], [-1.293, 1.117, 20.052], [0.284, 5.676, 20.066], [-4.436, 4.796, 20.004], [-2.295, 6.598, 21.045], [0.787, 2.955, 21.04], [-3.901, 2.051, 20.965]]}}, {"contact_face": "(111)", "contact_strains_percent": [-0.5, -0.5], "area_angstrom2": 60.0, "formula": "Al33Ga29Ir18N63Y24", "electron_barrier_eV": 1.43, "hole_barrier_eV": 2.75, "interface_energy_J_per_m2": 1.07, "rough_electron_barrier_at_the_opposite_face_eV": 1.33, "k_mesh": [4, 4, 1], "largest_force_eV_per_angstrom": 0.089, "relaxation_settled": true, "thickest_mixed_layer_angstrom": 2.3, "contact_atoms": 42, "contact_atoms_over_3.6_angstrom_from_the_semiconductors": 26, "structure_from_the_learned_potential": {"lattice_angstrom": [[6.291, 5.448, 0.0], [-7.864, 2.724, 0.0], [-6.819, -1.37, 37.962]], "species": ["Ir", "Ir", "Ir", "Y", "Y", "Y", "Ir", "Ir", "Ir", "Ga", "Y", "Y", "Y", "Y", "N", "N", "N", "N", "N", "N", "Al", "Al", "N", "Al", "Al", "Al", "Ga", "Ga", "N", "Ga", "N", "N", "N", "N", "N", "N", "Ga", "Ga", "Ga", "Ga", "Al", "Al", "Al", "Al", "Al", "Al", "Al", "N", "N", "N", "N", "N", "N", "N", "Ga", "Ga", "Ga", "Ga", "Ga", "Ga", "Ga", "N", "N", "N", "N", "N", "N", "N", "Al", "Al", "Al", "Al", "Al", "Al", "Al", "N", "N", "N", "N", "N", "N", "N", "Ga", "Ga", "Ga", "Ga", "Ga", "Ga", "Ga", "N", "N", "N", "N", "N", "N", "N", "Al", "Al", "Al", "Al", "Al", "Al", "Al", "N", "N", "N", "N", "N", "N", "N", "Ga", "Ga", "Ga", "Ga", "Ga", "Ga", "Ga", "N", "N", "N", "N", "N", "N", "N", "Al", "Al", "Al", "Al", "Al", "Al", "Al", "N", "N", "N", "N", "N", "N", "N", "Y", "Y", "Y", "Y", "Y", "Ir", "Ir", "Ir", "Ir", "Y", "Y", "Y", "Ir", "Ir", "Y", "Y", "Y", "Ir", "Ir", "Ir", "Y", "Y", "Y", "Ir", "Ir", "Ir", "Y", "Y", "Y"], "cartesian_positions_angstrom": [[0.535, 5.036, -15.71], [5.24, 5.851, -15.779], [-4.195, 4.064, -15.716], [3.112, 4.053, -14.597], [-0.092, 7.731, -14.863], [-1.491, 3.161, -14.73], [2.794, 6.801, -13.72], [0.887, 2.462, -13.361], [5.721, 3.098, -13.739], [5.266, 5.723, -13.228], [-4.4, 3.873, -12.89], [0.601, 5.375, -12.694], [-1.344, 2.697, -11.318], [-2.816, 5.837, -10.976], [-1.133, 6.668, -9.826], [-6.033, 3.77, -10.858], [0.18, 3.748, -9.948], [1.61, 6.334, -10.623], [-3.1, 3.712, -10.438], [-1.418, 0.812, -10.029], [-4.677, 2.694, -10.227], [-1.32, 8.322, -10.676], [3.116, 3.829, -10.079], [1.668, 2.907, -10.826], [3.262, 5.572, -10.776], [0.316, 5.562, -9.601], [-2.98, 3.779, -8.364], [-1.518, 0.949, -8.076], [-4.633, 2.817, -8.438], [3.147, 3.725, -8.108], [-1.526, 8.283, -7.248], [1.678, 2.737, -7.273], [3.222, 5.503, -7.29], [0.123, 5.494, -7.498], [-1.591, 2.781, -7.413], [-3.117, 5.492, -7.443], [-6.044, 3.557, -7.43], [1.719, 6.71, -7.33], [-1.548, 6.511, -7.92], [0.086, 3.502, -7.994], [-4.75, 2.699, -5.224], [-3.148, 5.43, -5.474], [-1.599, 2.736, -5.459], [-0.006, 5.434, -5.444], [-0.025, 0.022, -5.355], [1.591, 2.778, -5.361], [3.211, 5.42, -5.373], [-6.319, 3.671, -4.786], [3.182, 3.623, -4.828], [-3.158, 3.633, -4.852], [-1.57, 6.348, -4.889], [-1.573, 0.94, -4.82], [-0.02, 3.641, -4.879], [1.58, 6.283, -4.799], [-6.291, 3.632, -2.846], [3.145, 3.632, -2.846], [-3.145, 3.632, -2.846], [-1.573, 6.356, -2.846], [-1.573, 0.908, -2.846], [0.0, 3.632, -2.846], [1.573, 6.356, -2.846], [-4.718, 2.724, -2.178], [-3.145, 5.448, -2.178], [-1.573, 2.724, -2.178], [0.0, 5.448, -2.178], [0.0, 0.0, -2.178], [1.573, 2.724, -2.178], [3.145, 5.448, -2.178], [-4.718, 2.724, -0.286], [-3.145, 5.448, -0.286], [-1.573, 2.724, -0.286], [0.0, 5.448, -0.286], [0.0, 0.0, -0.286], [1.573, 2.724, -0.286], [3.145, 5.448, -0.286], [-6.291, 3.632, 0.286], [3.145, 3.632, 0.286], [-3.145, 3.632, 0.286], [-1.573, 6.356, 0.286], [-1.573, 0.908, 0.286], [0.0, 3.632, 0.286], [1.573, 6.356, 0.286], [-6.291, 3.632, 2.252], [3.145, 3.632, 2.252], [-3.145, 3.632, 2.252], [-1.573, 6.356, 2.252], [-1.573, 0.908, 2.252], [0.0, 3.632, 2.252], [1.573, 6.356, 2.252], [-4.718, 2.724, 2.919], [-3.145, 5.448, 2.919], [-1.573, 2.724, 2.919], [0.0, 5.448, 2.919], [0.0, 0.0, 2.919], [1.573, 2.724, 2.919], [3.145, 5.448, 2.919], [-4.717, 2.724, 4.806], [-3.144, 5.452, 4.805], [-1.575, 2.724, 4.805], [0.004, 5.446, 4.805], [0.0, 0.001, 4.806], [1.575, 2.725, 4.806], [3.147, 5.448, 4.805], [-6.29, 3.632, 5.393], [3.146, 3.634, 5.396], [-3.148, 3.636, 5.391], [-1.567, 6.356, 5.391], [-1.574, 0.907, 5.396], [-0.002, 3.627, 5.391], [1.574, 6.355, 5.396], [-6.291, 3.634, 7.336], [-0.014, 3.618, 7.336], [-1.553, 6.353, 7.336], [-3.152, 3.654, 7.337], [-1.586, 0.912, 7.346], [1.577, 6.345, 7.346], [3.154, 3.643, 7.346], [0.011, 5.426, 8.024], [-3.131, 5.472, 8.025], [-1.6, 2.728, 8.024], [0.001, 0.005, 8.02], [1.574, 2.723, 8.021], [-4.722, 2.725, 8.021], [3.145, 5.45, 8.049], [1.566, 2.793, 9.872], [6.239, 5.412, 9.87], [-4.656, 2.699, 9.872], [0.027, 5.352, 9.9], [-3.072, 5.523, 9.902], [-1.67, 2.754, 9.9], [3.146, 5.45, 9.941], [-1.467, 6.358, 10.554], [-3.197, 3.727, 10.556], [-0.054, 3.544, 10.557], [-1.576, 0.921, 10.573], [1.565, 6.349, 10.575], [3.156, 3.632, 10.576], [-6.292, 3.634, 10.649], [0.066, 7.157, 12.213], [-0.126, 1.809, 12.213], [-4.662, 4.648, 12.214], [3.139, 5.444, 13.103], [-1.577, 4.536, 13.27], [-6.3, 3.63, 14.323], [-3.586, 2.725, 14.27], [-2.143, 7.182, 14.272], [0.996, 3.705, 14.275], [-4.216, 5.459, 15.373], [0.55, 6.363, 15.375], [-1.062, 1.783, 15.371], [3.139, 5.442, 16.247], [-1.575, 4.535, 16.244], [1.043, 3.627, 17.257], [-2.094, 7.25, 17.263], [-3.668, 2.717, 17.273], [-4.186, 5.45, 18.278], [0.531, 6.335, 18.288], [-1.063, 1.809, 18.275], [-1.572, 4.525, 19.229], [3.145, 5.429, 19.25], [-6.283, 3.63, 19.252], [1.043, 3.627, 20.238], [-2.068, 7.24, 20.245], [-3.685, 2.717, 20.295], [-4.178, 5.425, 21.268], [0.538, 6.374, 21.246], [-1.077, 1.769, 21.226]]}, "structure_relaxed_in_r2scan": {"lattice_angstrom": [[6.291, 5.448, 0.0], [-7.864, 2.724, 0.0], [-6.698, -1.108, 38.031]], "species": ["Ir", "Ir", "Ir", "Y", "Y", "Y", "Ir", "Ir", "Ir", "Ga", "Y", "Y", "Y", "Y", "N", "N", "N", "N", "N", "N", "Al", "Al", "N", "Al", "Al", "Al", "Ga", "Ga", "N", "Ga", "N", "N", "N", "N", "N", "N", "Ga", "Ga", "Ga", "Ga", "Al", "Al", "Al", "Al", "Al", "Al", "Al", "N", "N", "N", "N", "N", "N", "N", "Ga", "Ga", "Ga", "Ga", "Ga", "Ga", "Ga", "N", "N", "N", "N", "N", "N", "N", "Al", "Al", "Al", "Al", "Al", "Al", "Al", "N", "N", "N", "N", "N", "N", "N", "Ga", "Ga", "Ga", "Ga", "Ga", "Ga", "Ga", "N", "N", "N", "N", "N", "N", "N", "Al", "Al", "Al", "Al", "Al", "Al", "Al", "N", "N", "N", "N", "N", "N", "N", "Ga", "Ga", "Ga", "Ga", "Ga", "Ga", "Ga", "N", "N", "N", "N", "N", "N", "N", "Al", "Al", "Al", "Al", "Al", "Al", "Al", "N", "N", "N", "N", "N", "N", "N", "Y", "Y", "Y", "Y", "Y", "Ir", "Ir", "Ir", "Ir", "Y", "Y", "Y", "Ir", "Ir", "Y", "Y", "Y", "Ir", "Ir", "Ir", "Y", "Y", "Y", "Ir", "Ir", "Ir", "Y", "Y", "Y"], "cartesian_positions_angstrom": [[0.367, 4.728, -15.746], [5.11, 5.588, -15.817], [-4.337, 3.806, -15.863], [3.008, 3.906, -14.762], [-0.221, 7.465, -14.738], [-1.677, 2.795, -14.705], [2.637, 6.592, -12.83], [0.637, 1.844, -12.853], [5.584, 2.881, -13.75], [5.033, 5.498, -13.201], [-4.495, 3.885, -13.177], [0.433, 4.841, -12.897], [-1.57, 2.586, -11.129], [-2.994, 5.733, -10.906], [-1.291, 6.592, -9.856], [-6.137, 3.691, -9.855], [0.073, 3.732, -9.922], [1.699, 6.415, -9.65], [-3.186, 3.684, -9.992], [-1.489, 0.72, -9.899], [-4.652, 2.626, -10.422], [-1.366, 8.357, -10.591], [2.994, 3.772, -9.993], [1.552, 2.718, -10.594], [3.101, 5.567, -10.552], [0.14, 5.522, -9.66], [-3.104, 3.701, -8.055], [-1.529, 0.917, -7.99], [-4.64, 2.816, -7.216], [3.138, 3.685, -8.046], [-1.517, 8.264, -7.23], [1.617, 2.759, -7.27], [3.237, 5.442, -7.221], [0.024, 5.474, -7.385], [-1.578, 2.74, -7.305], [-3.134, 5.508, -7.332], [-6.214, 3.664, -7.925], [1.723, 6.445, -7.74], [-1.6, 6.498, -7.91], [0.018, 3.553, -7.94], [-4.683, 2.773, -5.35], [-3.132, 5.474, -5.418], [-1.564, 2.744, -5.402], [0.011, 5.464, -5.425], [0.027, 0.041, -5.36], [1.6, 2.752, -5.384], [3.192, 5.452, -5.355], [-6.266, 3.664, -4.789], [3.17, 3.642, -4.795], [-3.113, 3.668, -4.799], [-1.552, 6.377, -4.829], [-1.549, 0.938, -4.789], [0.015, 3.656, -4.828], [1.589, 6.372, -4.828], [-6.291, 3.632, -2.846], [3.145, 3.632, -2.846], [-3.145, 3.632, -2.846], [-1.573, 6.356, -2.846], [-1.573, 0.908, -2.846], [0.0, 3.632, -2.846], [1.573, 6.356, -2.846], [-4.718, 2.724, -2.178], [-3.145, 5.448, -2.178], [-1.573, 2.724, -2.178], [0.0, 5.448, -2.178], [0.0, 0.0, -2.178], [1.573, 2.724, -2.178], [3.145, 5.448, -2.178], [-4.718, 2.724, -0.286], [-3.145, 5.448, -0.286], [-1.573, 2.724, -0.286], [0.0, 5.448, -0.286], [0.0, 0.0, -0.286], [1.573, 2.724, -0.286], [3.145, 5.448, -0.286], [-6.291, 3.632, 0.286], [3.145, 3.632, 0.286], [-3.145, 3.632, 0.286], [-1.573, 6.356, 0.286], [-1.573, 0.908, 0.286], [0.0, 3.632, 0.286], [1.573, 6.356, 0.286], [-6.291, 3.632, 2.252], [3.145, 3.632, 2.252], [-3.145, 3.632, 2.252], [-1.573, 6.356, 2.252], [-1.573, 0.908, 2.252], [0.0, 3.632, 2.252], [1.573, 6.356, 2.252], [-4.718, 2.724, 2.919], [-3.145, 5.448, 2.919], [-1.573, 2.724, 2.919], [0.0, 5.448, 2.919], [0.0, 0.0, 2.919], [1.573, 2.724, 2.919], [3.145, 5.448, 2.919], [-4.718, 2.722, 4.812], [-3.145, 5.451, 4.813], [-1.577, 2.722, 4.813], [0.002, 5.445, 4.813], [-0.002, -0.0, 4.812], [1.573, 2.724, 4.812], [3.145, 5.447, 4.812], [-6.291, 3.631, 5.383], [3.144, 3.634, 5.388], [-3.15, 3.635, 5.382], [-1.567, 6.356, 5.382], [-1.575, 0.906, 5.388], [-0.002, 3.625, 5.382], [1.575, 6.354, 5.388], [-6.291, 3.63, 7.339], [-0.014, 3.612, 7.344], [-1.552, 6.352, 7.344], [-3.156, 3.65, 7.344], [-1.588, 0.908, 7.354], [1.578, 6.341, 7.355], [3.153, 3.642, 7.354], [0.012, 5.421, 7.996], [-3.131, 5.468, 7.997], [-1.602, 2.723, 7.998], [0.001, 0.005, 7.999], [1.577, 2.716, 7.998], [-4.726, 2.721, 8.001], [3.145, 5.446, 8.034], [1.568, 2.779, 9.874], [6.242, 5.414, 9.875], [-4.669, 2.695, 9.877], [0.022, 5.348, 9.898], [-3.074, 5.513, 9.899], [-1.669, 2.749, 9.9], [3.144, 5.445, 9.956], [-1.472, 6.355, 10.496], [-3.198, 3.716, 10.503], [-0.051, 3.54, 10.497], [-1.574, 0.922, 10.539], [1.557, 6.343, 10.535], [3.16, 3.621, 10.534], [-6.292, 3.63, 10.623], [0.046, 7.136, 12.248], [-0.118, 1.826, 12.246], [-4.647, 4.644, 12.245], [3.153, 5.446, 13.14], [-1.571, 4.524, 13.41], [-6.269, 3.601, 14.3], [-3.57, 2.706, 14.323], [-2.158, 7.164, 14.309], [1.012, 3.707, 14.292], [-4.248, 5.434, 15.408], [0.549, 6.383, 15.412], [-1.013, 1.738, 15.404], [3.149, 5.437, 16.279], [-1.572, 4.515, 16.305], [1.038, 3.623, 17.295], [-2.109, 7.23, 17.315], [-3.661, 2.71, 17.305], [-4.191, 5.441, 18.332], [0.52, 6.335, 18.327], [-1.07, 1.808, 18.311], [-1.583, 4.524, 19.294], [3.129, 5.427, 19.274], [-6.297, 3.614, 19.271], [1.036, 3.611, 20.292], [-2.102, 7.229, 20.298], [-3.694, 2.719, 20.294], [-4.239, 5.437, 21.313], [0.517, 6.35, 21.314], [-1.057, 1.762, 21.271]]}}], "notes_on_the_results": {"notes": ["in all of its cells the two crystals have mixed, so the interface isn't abrupt: the barrier there is that of the mixed layer found, and not of the contact's own crystal and face, and the interface energy includes the heat of that reaction, as far as this thin cell and short search let it go", "the search could add or remove atoms at the chemical potentials given, as if from a reservoir, and the interface energy includes what that gained; had the two crystals been their only source, with pure elements left over or the alloy's proportions shifted, the same cells would give 1.86 J/m², or less if those elements reacted in turn"]}, "run_times": ["structure search with the learned potential PET-MAD, 2 runs (166 to 167 atoms): 878 to 896 s each on 16 vCPUs (AMD EPYC).", "r²SCAN relaxation in our DFT code, 2 runs (166 to 167 atoms): 239 to 451 s each on 16 vCPUs (AMD EPYC, Intel Xeon).", "r²SCAN single point in our DFT code (166 atoms): 587 s on 16 vCPUs (AMD EPYC).", "r²SCAN single point in our DFT code (167 atoms): 174 s on 16 vCPUs (AMD EPYC)."]}